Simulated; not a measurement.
{"formula": "NiUO4", "space_group": "Imma", "property": "relaxed structure and formation energy", "method": {"name": "r²SCAN+U (U = 2.4 eV on Ni and 1 eV on uranium)", "program": "dft", "known_error": "On oxides and halides of Ce and uranium in our tests, it missed measured formation enthalpies by 0.04 eV per atom on average."}, "notes": ["A learned potential took the relaxation's first steps, and DFT finished it. No distortion of lower symmetry was looked for, except any that an order of spins or orbitals brings, so the crystal may be unstable against one.", "The values with spin–orbit coupling rest on a further run, with no atom moved and the spins started along c. All the others leave it out.", "The hull is built from a list of measured and predicted phases of these elements, in the same method. Most of those were relaxed by a learned potential and then loosely by DFT, which in a few left the potential's cell as it was.", "The energies of the metals with a U, and of O₂, F₂ and Cl₂, each have a shift that is fitted to measured formation enthalpies.", "A label such as O1 counts that element's sites, in the structure's order.", "The formation energy is relative to Ni's fitted energy, uranium's fitted energy and O₂'s fitted energy.", "Uranium has no stable isotope, so this crystal is radioactive.", "Its gap is called direct or indirect in the zone of the magnetic cell, which is twice as large as the crystal's primitive cell and folds its bands.", "The formation energy isn't corrected for spin–orbit coupling.", "In our tests on oxides of divalent Mn or Ni, the gap in r²SCAN with a U was mostly too narrow, by up to 1.8 eV.", "With spin–orbit coupling a gap in r²SCAN+U is usually too narrow, so it needn't be nearer the real one than the gap without.", "r²SCAN+U can choose the wrong magnetic order, or give one to a crystal that really has none."], "values": {"formation_energy_eV_per_atom": -2.519, "energy_above_hull_meV_per_atom": 10, "band_gap_eV": 2.03, "gap_is_direct": true, "least_direct_gap_eV": 2.03, "density_g_per_cm3": 8.24, "volume_Å3_per_atom": 12.12, "magnetic_order": "antiferromagnetic", "kind_of_order_is_decided_in_this_method": true, "net_moment_μB_per_formula_unit": 0.0, "band_gap_with_spin_orbit_eV": 1.76, "dimensions_of_bonding": 3, "is_polar": false, "nearest_neighbours_Å": {"U–O": 1.96, "Ni–O": 1.99}, "neighbours": {"Ni": "6 O (2 at 1.99 and 4 at 2.16 Å) [NiO₆ octahedron, angles 73 to 107°]", "U": "6 O (2 at 1.96, 2 at 2.15 and 2 at 2.17 Å) [UO₆ octahedron, uneven bonds, angles 73 to 122°]", "O1": "1 Ni at 1.99 Å and 2 U at 2.15 and 2.17 Å", "O2": "1 U at 1.96 Å and 2 Ni at 2.16 Å"}, "shortest_distances_of_other_pairs_Å": {"Ni–Ni": 3.45, "U–U": 3.48, "Ni–U": 3.49}, "lowest_mixture_of_other_formulas": [{"formula": "NiU3O10", "space_group": "P-1", "share_of_atoms": 0.778, "formation_energy_eV_per_atom": -2.898, "structure_is_from": "OQMD"}, {"formula": "NiO", "space_group": "Fm-3m", "share_of_atoms": 0.222, "formation_energy_eV_per_atom": -1.234, "structure_is_from": "the Materials Project"}], "energy_above_that_mixture_meV_per_atom": 10}, "structure": {"cell": {"a": 6.489, "b": 6.899, "c": 6.498}, "sites": [["Ni", "4a", 0, 0, 0], ["U", "4e", 0, 0.25, 0.4663], ["O", "8h", 0, 0.0245, 0.6951], ["O", "8i", 0.1975, 0.25, 0.0308]], "relaxed_in": "r²SCAN+U (U = 2.4 eV on Ni and 1 eV on uranium)", "before_relaxation": {"source": "a calculated one from the Open Quantum Materials Database", "space_group": "Imma", "cell": {"a": 6.424, "b": 6.912, "c": 6.449}, "sites": [["Ni", "4a", 0, 0, 0], ["U", "4e", 0, 0.25, 0.4613], ["O", "8h", 0, 0.0285, 0.6986], ["O", "8i", 0.1938, 0.25, 0.0351]]}}, "notes_on_the_results": {"notes": ["Through its 6 O, Ni shares edges with 2 Ni, and corners with 8 U. Through its 6 O, U shares edges with 2 U, and corners with 8 Ni.", "Another structure of this formula, one from Alexandria in space group P2_1/c, lies 5 meV per atom above the crystal, which counts as a tie, and its volume is about 6% larger.", "The relaxed crystal is itself among the listed phases, one built by analogy.", "Occupations of the d and f shells' natural orbitals, out of 1 for each spin, with U = 2.4 eV on Ni and 1 eV on uranium: Ni, majority 1.00 × 2, 0.99 × 2, 0.98 and minority 0.99 × 3, 0.15, 0.11; U, 0.41, 0.25, 0.20, 0.16, 0.13, 0.10, 0.03 in both spins."]}, "run_times": {"relaxation_and_ground_state": ["r²SCAN+U single point, 12 runs: from 10 s (12 atoms, 4×4×4 k-mesh, light settings) to 71 s (12 atoms, 256 k-points, spin-polarised) on 4 vCPUs (AMD EPYC), summing to 6.8 min.", "r²SCAN+U single point (24 atoms, 128 k-points, spin-polarised): 76 s on 16 vCPUs (AMD EPYC).", "r²SCAN+U relaxation (12 atoms, 4×4×4 k-mesh, spin-polarised, 9 steps): 64 s on 16 vCPUs (AMD EPYC).", "r²SCAN+U single point with band energies, 4 runs (24 atoms, spin-polarised): from 32 s (30 k-points, bands at 10 k-points) to 86 s (128 k-points, bands at 86 k-points) on 16 vCPUs (AMD EPYC), summing to 4.5 min.", "r²SCAN+U+SOC single point with band energies, 2 runs (24 atoms, 30 k-points): 3.5 min (bands at 10 k-points) and 17 min (with a search for the band edges over many further k-points) on 16 vCPUs (AMD EPYC).", "Together these used 7.8 vCPU-hours."]}}